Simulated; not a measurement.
{"formula": "Bi12FeO20", "space_group": "I222", "property": "band gap", "method": {"name": "HSE06, without phonons or spin–orbit coupling, but for the values that name the coupling", "program": "dft", "known_error": "In our tests on 44 magnetic insulators of 3d metals, HSE06 missed the measured gap, mostly an edge of absorption, by 0.7 eV on average, and was usually too wide."}, "notes": ["The least direct gap is taken within one spin.", "HSE06's band edges were sought on its k-mesh, at points where the ground state's bands lie at or near their edges, and where its own levels pointed to a narrower gap. So a place that symmetry doesn't fix is usually taken from those bands, and is only rough.", "That is with the moments along c, and is only an estimate, since a magnet's band edges may be other states in the two methods.", "Coordinates of k are in the reciprocal axes of the conventional cell.", "The remaining notes are on the crystal's structure and ground state.", "r²SCAN+U can choose the wrong magnetic order, or give one to a crystal that really has none.", "With a U, an order of the d orbitals can distort a crystal far more than it really does."], "caution": "The crystal's structure or ground state is in some doubt; see the notes after the results.", "values": {"band_gap_eV": 1.82, "gap_type": "between opposite spins", "valence_top_at": "Γ", "conduction_bottom_at": "Γ", "least_direct_gap_eV": 1.9, "least_direct_gap_at": "near k = (0.19, 0, 0)", "band_gap_with_spin_orbit_eV": 1.82, "sizes_of_the_largest_moments_within_atomic_spheres_μB": {"Fe": 3.1}}, "structure": {"cell": {"a": 10.168, "b": 10.181, "c": 10.26}, "sites": [["Bi", "8k", 0.0177, 0.1761, 0.6811], ["Bi", "8k", 0.1752, 0.3183, 0.9825], ["Bi", "8k", 0.1805, 0.4829, 0.322], ["Fe", "2a", 0, 0, 0], ["O", "8k", 0.0112, 0.3688, 0.2558], ["O", "8k", 0.0864, 0.1103, 0.1078], ["O", "8k", 0.136, 0.2518, 0.5123], ["O", "8k", 0.1959, 0.1969, 0.8031], ["O", "8k", 0.2469, 0.4894, 0.8675]], "relaxed_in": "r²SCAN+U (U = 2.5 eV on Fe)", "starting_structure": "a guess, made by putting other elements into another crystal's structure, and relaxing or resizing it with learned potentials"}, "ground_state": {"method": "r²SCAN+U", "program": "dft", "energy_above_hull_meV_per_atom": 18, "band_gap_eV": 0.82, "band_gap_with_spin_orbit_eV": 0.82, "magnetic_order": "ferromagnetic", "kind_of_order_is_decided_in_this_method": false}, "notes_on_the_results": {"notes": ["The valence top is in the minority spin, and the conduction bottom in the other.", "Spin–orbit coupling doesn't change the gap in r²SCAN+U on this structure, and so is taken not to change HSE06's.", "The coupling changes the ground state's gap, and its direct gaps on average, by so little that the bands are taken not to be inverted by it.", "The remaining notes are on the crystal's structure and ground state.", "The crystal's relaxation began in space group I23 with 33 atoms in the primitive cell, and didn't keep that symmetry.", "The magnetic order is undecided, since the lowest states are too close to rank with confidence. The spins lie 8.8 Å or more apart and hardly couple, so they would be paramagnetic at all but the lowest temperatures.", "The gap depends on the order: in r²SCAN+U and on the same k-points, another state, with opposed spins and no net moment, has a gap that is 0.06 eV wider.", "The ground state's band edges weren't searched for again with spin–orbit coupling, so its gap with that may be too wide."]}, "run_times": {"this_property": ["HSE06 single point with band energies (33 atoms, 16 k-points, bands at 5 k-points, spin-polarised): 2.1 min on 32 vCPUs (AMD EPYC)."]}}